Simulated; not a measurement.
{"formula": "Mg4TeSe3", "space_group": "R3m", "property": "point defect", "of": {"defect": "Se on Te's site"}, "method": {"name": "DD-RSH-CAM supercell at one k-point, with the atoms held where r²SCAN+rVV10 left them after a search in PBEsol, and corrected for its size", "program": "VASP 6.6.1, with our DFT code for the band gap and the permittivities, and pydefect 0.10.1 for the correction", "known_error": "This sort of defect wasn't checked systematically, but donors' levels deeper than 0.1 eV were 0.4 eV from measured ones on average, and anion vacancies' 0.2 eV."}, "notes": ["Charges from +2 to −2 were calculated, in a supercell of 56 atoms whose images lie 11.3 Å apart. There, at one mean-value k-point, away from Γ, VASP relaxed 15 defect structures with PBEsol, and then, with r²SCAN+rVV10, the best at each charge that the defect held. A relaxation stops, often at its first step in the second functional, once it is predicted to gain under 4 meV more in the first or 8 meV in the second, and that gain is counted. One that runs out of steps may have up to 50 meV left. The size correction (after Kumagai and Oba) uses a static permittivity of 6.9.", "An electron that might trap itself beside it wasn't sought. Only the nearest neighbours are listed, so longer bonds may be left out.", "The remaining notes are on the crystal's structure and ground state.", "The gap in r²SCAN+rVV10 is typically 20 to 30% too narrow, by our tests.", "With spin–orbit coupling a gap in r²SCAN+rVV10 is usually too narrow, so it needn't be nearer the real one than the gap without."], "caution": "Some of these results are doubtful; see the notes after them.", "values": {"host_band_gap_eV": 3.23, "stable_charges": [1, 0], "transition_levels": [{"charges": "+1/0", "above_valence_band_eV": 0.06, "below_conduction_band_eV": 3.17}]}, "structure": {"cell": {"a": 4.278, "c": 42.023}, "sites": [["Mg", "3a", 0, 0, 0], ["Mg", "3a", 0, 0, 0.2403], ["Mg", "3a", 0, 0, 0.4936], ["Mg", "3a", 0, 0, 0.7467], ["Te", "3a", 0, 0, 0.3065], ["Se", "3a", 0, 0, 0.0611], ["Se", "3a", 0, 0, 0.5547], ["Se", "3a", 0, 0, 0.8078]], "relaxed_in": "r²SCAN+rVV10", "starting_structure": "a calculated one, made by putting other elements into a structure from the Materials Project or the Crystallography Open Database and relaxing it with the learned potential PET-OMat"}, "ground_state": {"method": "r²SCAN+rVV10", "program": "our DFT code", "energy_above_hull_meV_per_atom": 37, "magnetic_order": "none"}, "notes_on_the_results": {"notes": ["VASP then ran DD-RSH-CAM on three of the defect's structures and on the perfect cell, with the atoms held. Those are the states that were stable in r²SCAN or might become so, and the hybrid hasn't tested any other charge. The valence-band top is the perfect cell's highest level, moved by r²SCAN's step from its k-point to the true top, and the gap of 3.2 eV is DD-RSH-CAM's by our DFT code. These values leave out spin–orbit coupling, which narrows the ground state's gap by 0.27 eV. DD-RSH-CAM's share of exact exchange falls from 100% at short range to 22% at long range, which is the inverse of the crystal's electronic permittivity, and is half way between at 0.4 Å.", "As the Fermi level rises through the gap, the defect's charge goes from +1 to 0. (+1/0) lies 0.06 eV above the valence-band top and 3.17 eV below the conduction-band bottom. No negative state was found to be stable in the gap.", "Counting from the valence-band top, the study from r²SCAN+rVV10's energies, in HSE06's gap of 2.5 eV, has no level in the gap.", "At a charge of 0, it has 4 Mg at 2.54 to 2.62 Å, where Te had 4 Mg at 2.72 to 2.78 Å. At a charge of +1, with one unpaired electron and 96% of the atoms' spin on six Te, it has 4 Mg at 2.54 to 2.64 Å, where Te had 4 Mg at 2.72 to 2.78 Å.", "At a charge of +2 at least one starting structure didn't settle, or rearranged the whole cell, and is left out.", "The level (+1/0) lies so near the valence-band top that the charge +1 may not be stable."]}, "run_times": {"this_property": ["Our DFT code, r²SCAN DFPT permittivity and Born charges with their ground state (8 atoms, 100 k-points, further k-points of its own for the field's response): 15 s on 16 vCPUs (AMD EPYC).", "Our DFT code, RPA@r²SCAN dielectric matrix at one q-point with its ground state (8 atoms, 4 k-points, 926 empty bands, 150 eV screening cutoff): 12 s on 16 vCPUs (AMD EPYC).", "Our DFT code, DD-RSH-CAM single point (8 atoms, 49 k-points): 24 s on 16 vCPUs (Intel Xeon 6975P-C).", "Our DFT code, DD-RSH-CAM's screened stand-in single point with band energies (8 atoms, 49 k-points, bands at 1 k-point): 61 s on 16 vCPUs (Intel Xeon).", "Our DFT code, r²SCAN single point, 2 runs (8 atoms): 5 s (49 k-points) and 6 s (196 k-points) on 4 vCPUs (AMD EPYC 9R45).", "Our DFT code, r²SCAN single point with band energies, 3 runs (8 atoms): from 6 s (49 k-points, bands at 8 k-points) to 15 s (49 k-points, bands at 41 k-points) on 4 vCPUs, summing to 30 s.", "Our DFT code, HSE06 single point with band energies (8 atoms, 49 k-points, bands at 1 k-point): 48 s on 16 vCPUs (Intel Xeon).", "Our DFT code, r²SCAN DFPT Γ-point phonons, permittivity and Born charges with their ground state (8 atoms, 100 k-points, further k-points of its own for the field's response): 5 s on one H100 GPU.", "pydefect, finite-size charge corrections, 18 runs: 2 to 4 s each on 4 vCPUs, summing to 50 s.", "Its runs, timed or not, include those on the perfect crystal, and the semilocal search for the defect's structures."]}}